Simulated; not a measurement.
{"formula": "CaPd2O4", "space_group": "I4_1/a", "property": "plasma frequency and Fermi velocity", "method": {"name": "r²SCAN", "program": "The DFT code and BoltzTraP2 26.3.1", "known_error": "In our tests on 28 metals, its plasma frequencies missed the measured ones by 13% in the median and were mostly too high, most of all in the magnets Fe and FeSn, at 1.7 and 2.6 times the measured."}, "notes": ["BoltzTraP2 interpolated the bands from 242 irreducible k-points. The sums over the Fermi surface are at 300 K, without spin–orbit coupling. The plasma frequency is Drude's, unscreened. All electrons are taken to have one mean free path λ, which isn't calculated. Correlations that make electrons heavier are left out.", "These are the figures of the magnetic order that is given, and can change much with that order.", "The remaining notes are on the crystal's structure and ground state.", "Without a U, r²SCAN can turn an insulating oxide or halide with moments into a metal.", "r²SCAN can give a metal moments that are too large, or that the real one lacks, and can choose the wrong order."], "structure": {"origin_choice": 2, "cell": {"a": 5.777, "c": 10.182}, "sites": [["Ca", "4a", 0, 0.25, 0.125], ["Pd", "8d", 0, 0, 0.5], ["O", "16f", 0.153, 0.0446, 0.3285]], "relaxed_in": "r²SCAN", "starting_structure": "a calculated one from the Alexandria database"}, "values": {"plasma_frequency_eV": 2.57, "rms_fermi_velocity_1e5_m_per_s": 2.44, "resistivity_times_mean_free_path_1e-16_ohm_m2": 20.0, "lowest_plasma_frequency_eV": 1.74, "highest_plasma_frequency_eV": 2.9, "resistivity_times_mean_free_path_along_best_axis_1e-16_ohm_m2": 16.8, "resistivity_times_mean_free_path_along_worst_axis_1e-16_ohm_m2": 32.5, "spin_polarisation_of_current_percent": -15}, "ground_state": {"method": "r²SCAN", "program": "dft", "energy_above_hull_meV_per_atom": 90, "magnetic_order": "ferromagnetic"}, "notes_on_the_results": {"notes": ["The plasma frequency is 2.90 eV in the ab plane and 1.74 along c, with a root mean square of 2.57.", "The resistivity times λ is 16.8 × 10⁻¹⁶ Ω m² in the ab plane and 32.5 along c, with a harmonic mean of 20.0.", "The mean plasma frequency is 1.68 eV for the majority spin and 1.95 eV for the minority spin, which add in squares. In these sums the two spins have 0.12 and 0.39 states per eV and atom, with root-mean-square velocities of 3.27 and 2.11 × 10⁵ m/s. With one relaxation time, the current's spin polarisation is 15%, in favour of the minority spin."]}, "run_times": {"this_property": ["r²SCAN single point with band energies, 3 runs (14 atoms, 576 k-points, spin-polarised): from 32 s (bands at 320 k-points) to 47 s (bands at 67 k-points) on 16 vCPUs, summing to 1.9 min.", "BoltzTraP2, band interpolation and Boltzmann transport, 2 runs (14 atoms, 13 bands): 6 s (67 irreducible k-points) and 6 s (242 irreducible k-points) on 4 vCPUs (AMD EPYC).", "Together these used 31 vCPU-minutes."]}}